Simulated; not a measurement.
{"formula": "MgIn2S4", "space_group": "Imma", "property": "an insulator's quasiparticle gap, with spin–orbit coupling", "method": {"name": "G₀W₀ with spin–orbit coupling, starting from the crystal as relaxed in r²SCAN", "program": "dft", "run_in": "G₀W₀ with spin–orbit coupling", "as_run": ["G₀W₀ from r²SCAN, by the DFT code, on the structure that r²SCAN relaxed in the DFT code, with the screening's full dependence on frequency and without phonons. Each band edge is then moved as spin–orbit coupling moves it in r²SCAN."], "by_quantity": ["band gap, least direct gap: G₀W₀ from r²SCAN, plus r²SCAN's shift by spin–orbit coupling"], "in_general": "One step of many-body perturbation theory corrects the band edges, usually r²SCAN's. With elements beyond Ni, each then moves as spin–orbit coupling moves it in r²SCAN. Excitons and phonons are left out. On 23 heavy-atom crystals it missed measured gaps by 0.2 eV on average and 0.9 at worst, mostly too wide. Beyond those, CsF's was 0.8 too narrow. Copper's filled d levels make gaps about 1 eV too narrow, probably partly because our basis is incomplete. The DFT code calculates the quasiparticle levels, and r²SCAN's with and without the coupling. Our own scripts extrapolate the first in plane waves and k-points, interpolate them onto the crystal's denser bands, and add the coupling's effect.", "caveats": ["No parameter was fitted to measurement, but r²SCAN is G₀W₀'s usual start here because it came nearest to measured gaps in tests, which may have included this crystal.", "The real crystal is a cubic spinel that is mostly inverse, with Mg and In mixed on the octahedral sites. This is an ordered model of the wholly inverse one, in Imma, whose a and b axes lie at 45° to the cube's."]}, "notes": ["G₀W₀ from r²SCAN, by the DFT code, on the structure that r²SCAN relaxed in the DFT code, with the screening's full dependence on frequency and without phonons. Each band edge is then moved as spin–orbit coupling moves it in r²SCAN."], "structure": {"cell": {"a": 7.662, "b": 7.579, "c": 10.729}, "sites": [["Mg", "4a", 0, 0, 0], ["In", "4c", 0.25, 0.25, 0.25], ["In", "4e", 0, 0.25, 0.6152], ["S", "8h", 0, 0.0121, 0.2417], ["S", "8i", 0.2283, 0.25, 0.0083]], "relaxed_in": "r²SCAN", "starting_structure": "a guess, made by putting its elements into the structure of NiFe2O4 from the Materials Project"}, "values": {"band_gap_by_G₀W₀_plus_r²SCAN's_shift_by_spin–orbit_coupling_in_eV": 2.27, "least_direct_gap_by_G₀W₀_plus_r²SCAN's_shift_by_spin–orbit_coupling_in_eV": 2.29, "excess_of_the_least_direct_gap_over_the_band_gap_by_G₀W₀_plus_r²SCAN's_shift_by_spin–orbit_coupling_in_eV": 0.02}, "notes_on_the_results": {"notes": ["Band gap in G₀W₀, with spin–orbit coupling: 2.27 eV, indirect, from a point near k = (0, 0.5, 0) to Γ. The least direct gap is 2.29 eV, at Γ. Other k-points, in another valley or along a flat band, lie so near an edge in energy that whether the gap is direct is too close to tell. Taken at face value, the valence band is 0.02 eV lower at Γ than at a point near k = (0, 0.5, 0). Here k is in the reciprocal axes of the conventional cell. Without the coupling the band gap is 2.27 eV. The steps and the error that follow are of that gap.", "In r²SCAN, G₀W₀'s two edge states lie 1.53 eV apart. With bare exact exchange in place of r²SCAN's exchange and correlation they would lie 7.6 eV apart, so screening takes back 5.4 eV. The quasiparticles' weights Z are 0.76 at the top and 0.80 at the bottom.", "Convergence: 32 k-points, with the screening and the empty bands cut off at 100 eV, give an unconverged 2.20 eV. Extrapolating the mesh, from 16 and 32 points, changes that by +0.02 eV. Extrapolating the basis, by runs with harder PAW files and cutoffs of up to 260 eV on a coarser mesh, and by a remainder that is fitted to higher cutoffs in small cells, changes it by +0.05 eV. The numerical error is about ±0.06 eV, mostly from the basis."], "on_the_method": {"caveats": ["The numerical error is about ±0.06 eV, mostly from the basis."], "uncertainty_of_the_calculation": {"band gap": "0.06 eV"}}}, "run_times": {"this_calculation": ["G₀W₀@r²SCAN quasiparticle energies with their ground state, 5 runs (14 atoms): from 7 s (1 k-point, 767 bands, 100 eV screening cutoff) to 26 s (16 k-points, 767 bands, 100 eV screening cutoff) on 4 vCPUs (AMD EPYC), summing to 84 s.", "G₀W₀@r²SCAN quasiparticle energies with their ground state, 2 runs (14 atoms): 30 s (32 k-points, 767 bands, 100 eV screening cutoff) and 35 s (1 k-point, 3,041 bands, 260 eV screening cutoff) on 16 vCPUs.", "r²SCAN single point with band energies, 3 runs (14 atoms, 3×3×3 k-mesh, bands at 1 k-point): 5 s each on 4 vCPUs (AMD EPYC), summing to 15 s.", "r²SCAN+SOC single point with band energies (14 atoms, 3×3×3 k-mesh, with a search for the band edges over many further k-points): 12 s on 16 vCPUs (AMD EPYC).", "Together these used 27 vCPU-minutes."]}}